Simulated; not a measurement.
{"formula": "BaMg2CrH8", "space_group": "P-3m1", "property": "band gap", "method": {"name": "HSE06, without phonons or spin–orbit coupling", "program": "dft", "known_error": "In our tests on 44 magnetic insulators of 3d metals, HSE06 missed the measured gap, mostly an edge of absorption, by 0.7 eV on average, and was usually too wide."}, "notes": ["The least direct gap is taken within one spin.", "HSE06's band edges were sought on its k-mesh, at points where the ground state's bands lie at or near their edges, and where its own levels pointed to a narrower gap. So a place that symmetry doesn't fix is usually taken from those bands, and is only rough.", "HSE06 can open a false gap in a magnetic chalcogenide, pnictide or intermetallic compound of V, Cr, Fe, Co or Ni that is really a metal, or make a real gap far too wide: in one of our tests three times the measured one.", "Coordinates of k are in the reciprocal axes of the conventional cell.", "The remaining notes are on the crystal's structure and ground state.", "r²SCAN can choose the wrong magnetic order, or give one to a crystal that really has none.", "r²SCAN puts the magnetic metals Cr, Fe and Co too low in energy beside many of their compounds, so this crystal's energy above the hull may be too high."], "caution": "The crystal's structure or ground state is in some doubt; see the notes after the results.", "structure": {"cell": {"a": 4.713, "c": 6.889}, "sites": [["Ba", "1a", 0, 0, 0], ["Mg", "2d", "1/3", "2/3", 0.3853], ["Cr", "1b", 0, 0, 0.5], ["H", "2d", "1/3", "2/3", 0.1082], ["H", "6i", 0.1691, 0.8309, 0.639]], "relaxed_in": "r²SCAN", "starting_structure": "a calculated one, made by putting other elements into a structure from the Materials Project or the Crystallography Open Database and relaxing it with the learned potential PET-OMat"}, "values": {"band_gap_eV": 1.24, "gap_type": "indirect", "valence_top_at": "near k = (0.26, 0.26, 0.49)", "conduction_bottom_at": "M", "least_direct_gap_eV": 1.48, "least_direct_gap_at": "M"}, "ground_state": {"method": "r²SCAN", "program": "dft", "energy_above_hull_meV_per_atom": 30, "band_gap_eV": 0.07, "magnetic_order": "ferromagnetic", "kind_of_order_is_decided_in_this_method": false}, "notes_on_the_results": {"notes": ["Both edges belong to the minority spin.", "The remaining notes are on the crystal's structure and ground state.", "The magnetic order is undecided, since an order that lay near or below parallel spins in rougher runs has no final run on this structure.", "The gap depends on the magnetic order: on the k-points of the final runs in r²SCAN, an order with opposed spins at +8.0 meV per Cr has a gap of about 0.5 eV, where the given order has none.", "A distortion to a lower symmetry strains the crystal by up to 2.0% and shifts atoms by up to 0.07 Å, which is averaged out in the structure that is given.", "Calculated moments can open a gap as narrow as this crystal's in one that is really a metal, as r²SCAN's do in TaSe₂, though a real gap may also be wider."]}, "run_times": {"this_property": ["HSE06 single point with band energies (12 atoms, 63 k-points, bands at 6 k-points, spin-polarised): 27 s on 16 vCPUs (Intel Xeon)."]}}